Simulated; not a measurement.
{"formula": "Rb4ThPu3Se8", "space_group": "R-3m", "property": "electric field gradients and quadrupole couplings", "method": {"name": "r²SCAN+rVV10", "program": "dft", "known_error": "In our tests on 74 crystals, none a known magnet or with a U, 83 quadrupole couplings lay typically 10% from the measured ones, but small ones can be far off, and in four salts with nearly degenerate d orbitals Fe's Mössbauer splittings were mostly 1.6 to 3 times too large."}, "notes": ["The gradients are for atoms at rest. Vzz is the tensor's principal value of largest size. A coupling is the size of eQVzz/h, for the isotope's tabulated quadrupole moment Q (Stone, IAEA, INDC(NDS)-0833, 2021). A site's number counts its element's sites in the structure's order.", "Spin–orbit coupling is left out, which can move the gradients at and beside Th and Pu. In our tests it moved some heavy elements' by next to nothing, and Bi's in Bi₂Se₃ by over half.", "We haven't compared a gradient at Th with measurement, so the known error doesn't cover it.", "The gradients are those of the magnetic state, whose order, uneven filling of the orbitals or slight distortion can give a site a gradient or an asymmetry that the structure's symmetry forbids. Where it makes a site's atoms differ, the largest is given. An NQR line leaves out the hyperfine field of that order, which would split it.", "The remaining notes are on the crystal's structure and ground state.", "A partly filled 5f shell has several states in r²SCAN, and a calculation can end in one that is up to 0.1 eV per atom above the lowest, with another gap and another ranking of the magnetic orders. In our tests, r²SCAN's volumes for metals with moments on plutonium ran from 6% too small to 10% too large.", "The ground state's moments on plutonium are the spins alone, without the orbital moments that spin–orbit coupling brings. The real moments on plutonium, and their order, may be quite different, and in many such metals they vanish.", "r²SCAN+rVV10 can give a metal moments that are too large, or that the real one lacks, and can choose the wrong order."], "caution": "Some of these results are doubtful; see the notes after them.", "values": {"sites": {"Rb1": {"Vzz_1e21_V_per_m2": -4.0, "asymmetry": 0.0, "Vzz_axis": "along c", "isotope": "87Rb", "quadrupole_coupling_size_MHz": 12.9, "highest_NQR_line_MHz": 6.46}, "Rb2": {"Vzz_1e21_V_per_m2": -4.58, "asymmetry": 0.19, "Vzz_axis": "along c", "isotope": "87Rb", "quadrupole_coupling_size_MHz": 14.8, "highest_NQR_line_MHz": 7.43}, "Th": {"Vzz_1e21_V_per_m2": 9.88, "asymmetry": 0.0, "isotope": "229Th", "quadrupole_coupling_size_MHz": 743, "highest_NQR_line_MHz": 223}, "Pu": {"Vzz_1e21_V_per_m2": null}, "Se1": {"Vzz_1e21_V_per_m2": 0.26, "asymmetry": 0.0}, "Se2": {"Vzz_1e21_V_per_m2": 0.61, "asymmetry": 0.28}}}, "structure": {"cell": {"a": 8.691, "c": 23.607}, "sites": [["Rb", "3a", 0, 0, 0], ["Rb", "9e", 0.5, 0, 0], ["Th", "3b", 0, 0, 0.5], ["Pu", "9d", 0.5, 0, 0.5], ["Se", "6c", 0, 0, 0.2336], ["Se", "18h", 0.1636, 0.8364, 0.5671]], "relaxed_in": "r²SCAN+rVV10", "starting_structure": "a calculated one from the Alexandria database"}, "ground_state": {"method": "r²SCAN+rVV10", "program": "dft", "energy_above_hull_meV_per_atom": 0, "magnetic_order": "ferromagnetic", "kind_of_order_is_decided_in_this_method": false}, "notes_on_the_results": {"notes": ["In 10²¹ V/m², Vzz comes out as +12.8 (asymmetry 0.41) at Pu. That isn't given as a value, since the f shell may be partly filled, and this calculation can't be relied on for which of its orbitals are filled.", "At Th, Se1 and Se2, a coarser mesh of k-points may change the gradient by up to a quarter, or by 0.04 × 10²¹ V/m² where it is small.", "The remaining notes are on the crystal's structure and ground state.", "The magnetic order is undecided, since the lowest states are too close to rank with confidence.", "The ground state's Fermi level lies less than 0.1 eV above a gap of about 0.5 eV, with 1 electron between them for every 16 atoms. DFT can miss strong correlation in the 5f bands of plutonium, so the real states at the Fermi level may be quite different."]}, "run_times": {"this_property": ["r²SCAN+rVV10 single point with electric field gradients, 2 runs (16 atoms, spin-polarised): 1.7 min (6×6×6 k-mesh) and 2.2 min (432 k-points) on 16 vCPUs (Intel Xeon)."]}}